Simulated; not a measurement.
{"formula": "YRhZn2", "space_group": "Cmcm", "property": "Bader charges", "method": {"name": "r²SCAN, with Bader's analysis of the density", "program": "our DFT code", "known_error": "In our tests on over 100 crystals, our DFT code's and VASP's mean charges of an element differed by 0.01 e in the median, and by about 0.3 e at most, in perchlorates, where our DFT code's match a calculation with all the electrons."}, "notes": ["A Bader charge is not an oxidation state: in a salt it's usually smaller, and in an alloy it also counts how the atoms share the space.", "Our own script averages the atoms' charges, and gives any maximum of the density on a bond between two like atoms of a non-metal or metalloid to those atoms.", "Electrons between the atoms, as in an electride, count as an atom's unless the density has a maximum there."], "structure": {"cell": {"a": 4.176, "b": 9.604, "c": 7.095}, "sites": [["Y", "4c", 0, 0.0751, 0.25], ["Rh", "4c", 0, 0.7888, 0.25], ["Zn", "8f", 0, 0.3614, 0.057]], "relaxed_in": "r²SCAN", "starting_structure": "a calculated one from the Alexandria database"}, "values": {"mean_charges_e": {"Y": 1.67, "Rh": -1.28, "Zn": -0.2}, "mean_basin_volumes_Å3": {"Y": 15.5, "Rh": 22.0, "Zn": 16.8}}, "ground_state": {"method": "r²SCAN", "program": "our DFT code", "energy_above_hull_meV_per_atom": 46, "magnetic_order": "none"}, "run_times": {"this_property": ["Our DFT code, r²SCAN single point with Bader charges (8 atoms, 600 k-points): 30 s on 4 vCPUs (AMD EPYC)."]}}